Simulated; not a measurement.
{"formula": "CaLa2Rh4As3", "space_group": "P-4m2", "property": "Bader charges", "method": {"name": "r²SCAN, with Bader's analysis of the density", "program": "our DFT code", "known_error": "In our tests on over 100 crystals, our DFT code's and VASP's mean charges of an element differed by 0.01 e in the median, and by about 0.3 e at most, in perchlorates, where our DFT code's match a calculation with all the electrons."}, "notes": ["Sites are numbered by element in the order of the structure's list, and are given only where an element's atoms differ by 0.05 e or more.", "A Bader charge is not an oxidation state: in a salt it's usually smaller, and in an alloy it also counts how the atoms share the space.", "Our own script averages the atoms' charges, and gives any maximum of the density on a bond between two like atoms of a non-metal or metalloid to those atoms.", "Electrons between the atoms, as in an electride, count as an atom's unless the density has a maximum there."], "values": {"mean_charges_e": {"Ca": 1.29, "La": 1.55, "Rh": -0.65, "As": -0.6}, "charges_of_unlike_sites_e": {"Rh1": -0.35, "Rh2": -0.37, "Rh3": -0.93, "As1": -1.16, "As2": -0.31}, "mean_basin_volumes_Å3": {"Ca": 12.3, "La": 21.1, "Rh": 20.2, "As": 20.2}}, "structure": {"cell": {"a": 4.119, "c": 11.555}, "sites": [["Ca", "1a", 0, 0, 0], ["La", "2g", 0, 0.5, 0.2643], ["Rh", "1c", 0.5, 0.5, 0.5], ["Rh", "1d", 0, 0, 0.5], ["Rh", "2g", 0, 0.5, 0.8297], ["As", "1b", 0.5, 0.5, 0], ["As", "2g", 0, 0.5, 0.6221]], "relaxed_in": "r²SCAN", "starting_structure": "a calculated one from the Alexandria database"}, "ground_state": {"method": "r²SCAN", "program": "our DFT code", "energy_above_hull_meV_per_atom": 71, "magnetic_order": "none"}, "run_times": {"this_property": ["Our DFT code, r²SCAN single point with Bader charges (10 atoms, 432 k-points): 26 s on 4 vCPUs (AMD EPYC)."]}}